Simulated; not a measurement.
{"formula": "Sc2MnZn3", "space_group": "P6_3/mmc", "property": "Bader charges", "method": {"name": "r²SCAN, with Bader's analysis of the density", "program": "our DFT code", "known_error": "In our tests on over 100 crystals, our DFT code's and VASP's mean charges of an element differed by 0.01 e in the median, and by about 0.3 e at most, in perchlorates, where our DFT code's match a calculation with all the electrons."}, "notes": ["A Bader charge is not an oxidation state: in a salt it's usually smaller, and in an alloy it also counts how the atoms share the space.", "Our own script averages the atoms' charges, and gives any maximum of the density on a bond between two like atoms of a non-metal or metalloid to those atoms.", "Electrons between the atoms, as in an electride, count as an atom's unless the density has a maximum there.", "The remaining notes are on the crystal's structure and ground state.", "r²SCAN can give a metal moments that are too large, or that the real one lacks, and can choose the wrong order."], "values": {"mean_charges_e": {"Sc": 1.43, "Mn": -0.37, "Zn": -0.83}, "mean_basin_volumes_Å3": {"Sc": 12.6, "Mn": 18.3, "Zn": 19.2}}, "structure": {"cell": {"a": 5.237, "c": 8.502}, "sites": [["Sc", "4f", "1/3", "2/3", 0.0617], ["Mn", "2a", 0, 0, 0], ["Zn", "6h", 0.8307, 0.6614, 0.25]], "relaxed_in": "r²SCAN", "starting_structure": "a calculated one from the Alexandria database"}, "ground_state": {"method": "r²SCAN", "program": "our DFT code", "energy_above_hull_meV_per_atom": 6, "magnetic_order": "ferromagnetic"}, "run_times": {"this_property": ["Our DFT code, r²SCAN single point with Bader charges (12 atoms, 864 k-points, spin-polarised): 29 s on 16 vCPUs (AMD EPYC)."]}}